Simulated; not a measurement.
{"formula": "Na3Sn2ClF6", "space_group": "R-3c", "property": "relaxed structure and ground state", "method": {"name": "revPBE+D3", "program": "dft", "in_general": "The crystal is relaxed with density functional theory in a plane-wave PAW code, using revPBE+D3, with spin. That is revPBE, a GGA functional, with the D3(BJ) correction for dispersion forces. DFT starts from a learned potential's guess (PET-MAD or PET-OMat) where that lies near the starting structure, and from the starting structure too where the guess goes far. A few collinear magnetic orders are tried wherever a moment survives, and the relaxation keeps the starting symmetry unless such an order lowers it. All this is at 0 K, for perfectly ordered crystals, without zero-point energy, spin–orbit coupling or a Hubbard U."}, "structure": {"cell": {"a": 5.79, "c": 43.217}, "sites": [["Na", "6b", 0, 0, 0], ["Na", "12c", 0, 0, 0.1849], ["Sn", "12c", 0, 0, 0.1066], ["Cl", "6a", 0, 0, 0.25], ["F", "36f", 0.0389, 0.4174, 0.3056]], "relaxed_in": "revPBE+D3", "starting_structure": "a calculated one from the Materials Cloud three-dimensional crystals database, as copied in the data set Massive Atomic Diversity", "before_relaxation": {"space_group": "R-3c", "cell": {"a": 5.726, "c": 43.025}, "sites": [["Na", "6b", 0, 0, 0], ["Na", "12c", 0, 0, 0.1845], ["Sn", "12c", 0, 0, 0.1072], ["Cl", "6a", 0, 0, 0.25], ["F", "36f", 0.0418, 0.4178, 0.3062]]}}, "values": {"volume_Å3_per_atom": 17.42, "density_g_per_cm3": 3.62, "formation_energy_eV_per_atom": -2.383, "band_gap_eV": 3.3, "least_direct_gap_eV": 3.51, "magnetic_order": "none"}, "notes_on_the_results": {"notes": ["Relaxed Na₃Sn₂ClF₆: space group R-3c, 24 atoms in the primitive cell, 17.42 Å³ per atom, 3.62 g/cm³", "Neighbours: Na1 has 6 F at 2.30 Å [NaF₆ octahedron, angles 85 to 95°]. Na2 has 6 F (3 at 2.35 and 3 at 2.55 Å) and 1 Cl at 2.81 Å. Sn has 3 F at 2.12 Å [SnF₃ trigonal pyramid]. Cl has 2 Na at 2.81 Å (180° apart). F has 1 Sn at 2.12 Å and 3 Na (1 at 2.30, 1 at 2.35 and 1 at 2.55 Å). The shortest Na–Sn distance is 3.38 Å, Na–Na 3.43 Å and Sn–Sn 3.90 Å.", "Formation energy: −2.383 eV per atom, from bcc Na (space group Im-3m), white Sn (space group I4_1/amd; revPBE+D3 puts this form 96 meV per atom lower than grey Sn), Cl₂ molecules and F₂ molecules.", "Magnetism: no moments survive from a start with parallel spins.", "Band gap (revPBE+D3): 3.30 eV, indirect, from the zone-boundary point k = (0, 0.5, 1) to a point near k = (0.33, 0.33, 0). The least direct gap is 3.51 eV, at a point near k = (0.26, 0.37, 1). Here k is in the reciprocal axes of the conventional cell."]}, "run_times": {"this_calculation": ["The learned potential PET-MAD, first guess at the structure, which DFT may not use (24 atoms): 10 s on 4 vCPUs (Intel Xeon).", "revPBE+D3 single point, 2 runs (24 atoms): 10 s (100 k-points) and 14 s (32 k-points, spin-polarised) on 4 vCPUs (AMD EPYC).", "revPBE+D3 relaxation (24 atoms, 32 k-points, 7 steps): 15 s on 4 vCPUs (AMD EPYC).", "revPBE+D3 single point with band energies, 2 runs (24 atoms, 25 k-points): 12 s (bands at 31 k-points) and 12 s (bands at 33 k-points) on 4 vCPUs (AMD EPYC).", "revPBE+D3 single point with band energies (24 atoms, 25 k-points, bands at 39 k-points): 6 s on 16 vCPUs (AMD EPYC).", "s-dftd3, D3 dispersion energies at several volumes (24 atoms): 1 s on 4 vCPUs (Intel Xeon).", "Together these used 6.5 vCPU-minutes."]}}